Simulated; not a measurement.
{"formula": "KSnO(AsO4)", "space_group": "Pna2_1", "property": "effective masses", "method": {"name": "r²SCAN without spin–orbit coupling or phonons, as the bare bands' conductivity masses, averaged over each edge's carriers at 300 K", "program": "The DFT code and BoltzTraP2 26.3.1", "known_error": "We have no test on bands as narrow as its holes', whose masses depend strongly on the functional, and whose real carriers often hop as small polarons, while in our tests the electrons' masses of 12 semiconductors were 8% off HSE06's."}, "notes": ["A carrier's mass is the harmonic mean over directions.", "The distance to the next band is the least at one k-point, among the states within 0.1 eV of the edge.", "Values are capped at 50 mₑ. A heavier mass is only rough, and the interpolation's noise can make it far too light.", "The remaining notes are on the crystal's structure and ground state.", "The gap in r²SCAN is typically 20 to 30% too narrow, by our tests."], "values": {"electron_mass_mₑ": 0.41, "electron_masses_by_direction_mₑ": {"along c": 0.38, "along b": 0.42, "along a": 0.43}, "electron_density_of_states_mass_mₑ": 0.4, "effective_density_of_conduction_states_at_300_K_per_cm3": 6.4e+18, "conduction_bottom_at": "Γ", "distance_to_the_next_conduction_band_eV": 0.86, "hole_mass_mₑ": 3.7, "hole_masses_by_direction_mₑ": {"along c": 1.4, "along b": 8.6, "along a": "over 50"}, "hole_density_of_states_mass_mₑ": 5.8, "effective_density_of_valence_states_at_300_K_per_cm3": 3.5e+20, "valence_top_at": "Γ", "distance_to_the_next_valence_band_eV": 0.0}, "structure": {"cell": {"a": 13.475, "b": 6.71, "c": 11.004}, "sites": [["K", "4a", 0.1125, 0.1908, 0], ["K", "4a", 0.1306, 0.7749, 0.2615], ["Sn", "4a", 0.125, 0.5003, 0.5576], ["Sn", "4a", 0.2504, 0.2544, 0.3067], ["As", "4a", 0.0018, 0.6663, 0.8085], ["As", "4a", 0.1777, 0.0028, 0.5552], ["O", "4a", 0.0099, 0.4934, 0.4266], ["O", "4a", 0.0096, 0.5207, 0.683], ["O", "4a", 0.0974, 0.1837, 0.2874], ["O", "4a", 0.101, 0.8087, 0.5283], ["O", "4a", 0.099, 0.8203, 0.8295], ["O", "4a", 0.1023, 0.1969, 0.5824], ["O", "4a", 0.2227, 0.4748, 0.4223], ["O", "4a", 0.2309, 0.5446, 0.6803], ["O", "4a", 0.2413, 0.4691, 0.1702], ["O", "4a", 0.2466, 0.5253, 0.9333]], "relaxed_in": "r²SCAN", "starting_structure": "a calculated one from the Materials Project"}, "ground_state": {"method": "r²SCAN", "program": "dft", "energy_above_hull_meV_per_atom": 0, "magnetic_order": "none"}, "notes_on_the_results": {"notes": ["Holes, whose edge lies at Γ: 1.45 mₑ along c, 8.64 along b and 190 along a, with a harmonic mean of 3.70. Their density-of-states mass, with all bands and valleys, is 5.84 mₑ. At the edge's own wavevector, the next band lies 0.02 eV lower. Among the states within 0.1 eV of the edge, that vertical distance falls to zero."]}, "run_times": {"this_property": ["r²SCAN single point with band energies, 6 runs (64 atoms, 12 k-points): from 35 s (bands at 18 k-points) to 8.6 min (bands at 320 k-points) on 16 vCPUs (AMD EPYC), summing to 25 min.", "BoltzTraP2, band interpolation and Boltzmann transport (64 atoms, 10 bands, 356 irreducible k-points): 6 s on 4 vCPUs (AMD EPYC).", "Together these used 6.8 vCPU-hours."]}}